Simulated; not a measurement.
{"material": "amorphous Al₀.₈La₀.₂O₁.₅ on GaN", "family": "amorphous insulators on GaN and silicon carbide", "design": {"channel": "GaN", "host": "Al", "guest": "La", "share": 0.2, "nitrogen": 0}, "what": "one periodic stack of amorphous Al₀.₈La₀.₂O₁.₅ and GaN(0001), with two interfaces", "formula": "Al40Ga120La10H18N120O84", "method": "Quenched from the melt with the learned potential PET-MAD, and partly relaxed in r²SCAN with the channel's inner planes held. The barriers use this stack's line-up, HSE06 edges for the channel, and dielectric-dependent PBE0 edges for the vibrating glass. The channel is two mirrored halves, whose backs are capped with hydrogen and face each other across a gap.", "check_against_measurements": {"summary": "Barriers for holes were compared with 18 photoemission values from three groups, mostly of simple oxides on GaN. A change of insulator within one group's values was 0.63 eV off, against 1.03 eV for predicting no change, but among the metal oxides alone it was hardly better than predicting no change. Barriers for electrons failed the same check (1.6 eV off, no better than no change), and oxynitrides, the interface's own dipole and the other properties are unchecked.", "properties": {"barrier for holes": {"bar": "missed, with an error in a change of 0.63 eV, where 0.5 was allowed and predicting no change gives 1.03", "least_change_taken_as_resolved": "0.65 eV"}}, "failed": {"barrier for electrons": "an error in a change of 1.63 eV, against a bar of 0.50 and 1.60 for predicting no change"}}, "known_limit": "Against 12 measured cases on GaN and SiC, ten of this method's conduction edges were within about 0.8 eV, as often high as low. MgO's was about 3 eV too low, and that of an oxide of Al and Ti 1.5 eV too high. So a change in the barrier for electrons between insulators was no better than predicting none.", "caveats": ["By our own rule, a cell is partly crystallised if its cations' strongest Bragg peak is over half a perfect crystal's. Glassy ones have 0.15 to 0.4 of it, and some lie between.", "The hybrid's gaps of these glasses can miss those of real films by about 2 eV either way. Silica's is 9.9 eV against a measured 8.9 (Afanas'ev and Stesmans, 2000), and MgO's barriers on GaN are 2.3 eV for holes and 0.1 for electrons, against a measured 1.2 and 2.8 (Supardan and colleagues, 2019)."], "against_photoemission": "This very pair wasn't compared. In the check's Al₂O₃ on GaN, the insulator's conduction edge over the channel's valence edge is 0.13 eV above the median of 3 series of measurements (whose values span 0.8 eV), and the barrier for holes is within 0.1 eV of the median of 2 series of measurements (whose values span 0.8 eV). This design may miss by another amount.", "quench_ps": 13.8, "partly_crystallised": false, "strongest_bragg_peak_of_the_cations": 0.187, "barriers_ev": {"electrons": 2.556, "holes": 1.014}, "r2scan_gap_at_one_k_point_ev": 2.211, "largest_force_left_ev_angstrom": 0.051, "structure_from_learned_potential": {"lattice_angstrom": [[9.567, 5.524, 0.0], [-9.567, 5.524, 0.0], [0.0, 0.0, 46.186]], "sites_fractional": [["Ga", 0.991, 0.5046, 0.6071], ["Ga", 0.1703, 0.83, 0.6059], ["Ga", 0.9914, 0.9944, 0.6087], ["Ga", 0.1564, 0.3253, 0.6073], ["Ga", 0.3276, 0.6596, 0.6052], ["Ga", 0.327, 0.1635, 0.6078], ["Ga", 0.4889, 0.494, 0.6083], ["Ga", 0.661, 0.8324, 0.6054], ["Ga", 0.5041, 0.0028, 0.6069], ["Ga", 0.6592, 0.3317, 0.6081], ["Ga", 0.8258, 0.6655, 0.6066], ["Ga", 0.8322, 0.1702, 0.6077], ["N", 0.1619, 0.6613, 0.5923], ["N", 0.3353, 0.0007, 0.5933], ["N", 0.1585, 0.1596, 0.5942], ["N", 0.3246, 0.4924, 0.5927], ["N", 0.4933, 0.8314, 0.5937], ["N", 0.493, 0.3302, 0.594], ["N", 0.6578, 0.6621, 0.5935], ["N", 0.8299, 0.0014, 0.5936], ["N", 0.6656, 0.1682, 0.5933], ["N", 0.8243, 0.4986, 0.5936], ["N", 0.9996, 0.8306, 0.5947], ["N", 0.9966, 0.3385, 0.5941], ["Ga", 0.1658, 0.6656, 0.5505], ["Ga", 0.3341, 0.0006, 0.5511], ["Ga", 0.1658, 0.1656, 0.5515], ["Ga", 0.3325, 0.4985, 0.5509], ["Ga", 0.4991, 0.8335, 0.5509], ["Ga", 0.4992, 0.333, 0.5516], ["Ga", 0.665, 0.6653, 0.5511], ["Ga", 0.8337, 0.0009, 0.5512], ["Ga", 0.6668, 0.1672, 0.5512], ["Ga", 0.832, 0.4994, 0.5511], ["Ga", 0.0002, 0.8334, 0.5516], ["Ga", 0.0, 0.3344, 0.5515], ["N", 0.0, 0.5, 0.5374], ["N", 0.1667, 0.8333, 0.5374], ["N", 0.0, 0.0, 0.5374], ["N", 0.1667, 0.3333, 0.5374], ["N", 0.3333, 0.6667, 0.5374], ["N", 0.3333, 0.1667, 0.5374], ["N", 0.5, 0.5, 0.5374], ["N", 0.6667, 0.8333, 0.5374], ["N", 0.5, 0.0, 0.5374], ["N", 0.6667, 0.3333, 0.5374], ["N", 0.8333, 0.6667, 0.5374], ["N", 0.8333, 0.1667, 0.5374], ["Ga", 0.0, 0.5, 0.495], ["Ga", 0.1667, 0.8333, 0.495], ["Ga", 0.0, 0.0, 0.495], ["Ga", 0.1667, 0.3333, 0.495], ["Ga", 0.3333, 0.6667, 0.495], ["Ga", 0.3333, 0.1667, 0.495], ["Ga", 0.5, 0.5, 0.495], ["Ga", 0.6667, 0.8333, 0.495], ["Ga", 0.5, 0.0, 0.495], ["Ga", 0.6667, 0.3333, 0.495], ["Ga", 0.8333, 0.6667, 0.495], ["Ga", 0.8333, 0.1667, 0.495], ["N", 0.1667, 0.6667, 0.4812], ["N", 0.3333, 1.0, 0.4812], ["N", 0.1667, 0.1667, 0.4812], ["N", 0.3333, 0.5, 0.4812], ["N", 0.5, 0.8333, 0.4812], ["N", 0.5, 0.3333, 0.4812], ["N", 0.6667, 0.6667, 0.4812], ["N", 0.8333, 1.0, 0.4812], ["N", 0.6667, 0.1667, 0.4812], ["N", 0.8333, 0.5, 0.4812], ["N", 0.0, 0.8333, 0.4812], ["N", 1.0, 0.3333, 0.4812], ["Ga", 0.1667, 0.6667, 0.4388], ["Ga", 0.3333, 1.0, 0.4388], ["Ga", 0.1667, 0.1667, 0.4388], ["Ga", 0.3333, 0.5, 0.4388], ["Ga", 0.5, 0.8333, 0.4388], ["Ga", 0.5, 0.3333, 0.4388], ["Ga", 0.6667, 0.6667, 0.4388], ["Ga", 0.8333, 1.0, 0.4388], ["Ga", 0.6667, 0.1667, 0.4388], ["Ga", 0.8333, 0.5, 0.4388], ["Ga", 0.0, 0.8333, 0.4388], ["Ga", 1.0, 0.3333, 0.4388], ["N", 0.0, 0.5, 0.4249], ["N", 0.1667, 0.8333, 0.4249], ["N", 0.0, 0.0, 0.4249], ["N", 0.1667, 0.3333, 0.4249], ["N", 0.3333, 0.6667, 0.4249], ["N", 0.3333, 0.1667, 0.4249], ["N", 0.5, 0.5, 0.4249], ["N", 0.6667, 0.8333, 0.4249], ["N", 0.5, 0.0, 0.4249], ["N", 0.6667, 0.3333, 0.4249], ["N", 0.8333, 0.6667, 0.4249], ["N", 0.8333, 0.1667, 0.4249], ["Ga", 0.0, 0.5, 0.3826], ["Ga", 0.1667, 0.8333, 0.3826], ["Ga", 0.0, 0.0, 0.3826], ["Ga", 0.1667, 0.3333, 0.3826], ["Ga", 0.3333, 0.6667, 0.3826], ["Ga", 0.3333, 0.1667, 0.3826], ["Ga", 0.5, 0.5, 0.3826], ["Ga", 0.6667, 0.8333, 0.3826], ["Ga", 0.5, 0.0, 0.3826], ["Ga", 0.6667, 0.3333, 0.3826], ["Ga", 0.8333, 0.6667, 0.3826], ["Ga", 0.8333, 0.1667, 0.3826], ["N", 0.1667, 0.6667, 0.3687], ["N", 0.3333, 1.0, 0.3687], ["N", 0.1667, 0.1667, 0.3687], ["N", 0.3333, 0.5, 0.3687], ["N", 0.5, 0.8333, 0.3687], ["N", 0.5, 0.3333, 0.3687], ["N", 0.6667, 0.6667, 0.3687], ["N", 0.8333, 1.0, 0.3687], ["N", 0.6667, 0.1667, 0.3687], ["N", 0.8333, 0.5, 0.3687], ["N", 0.0, 0.8333, 0.3687], ["N", 1.0, 0.3333, 0.3687], ["H", 0.3333, 1.0, 0.3466], ["H", 0.1667, 0.1667, 0.3466], ["H", 0.3333, 0.5, 0.3466], ["H", 0.5, 0.8333, 0.3466], ["H", 0.6667, 0.6667, 0.3466], ["H", 0.6667, 0.1667, 0.3466], ["H", 0.8333, 0.5, 0.3466], ["H", 0.0, 0.8333, 0.3466], ["H", 1.0, 0.3333, 0.3466], ["Ga", 0.011, 0.5038, 0.9991], ["Ga", 0.1685, 0.8325, 0.0024], ["Ga", 0.0011, 0.9994, 0.9994], ["Ga", 0.1726, 0.3323, 0.9991], ["Ga", 0.3396, 0.6666, 0.0001], ["Ga", 0.3355, 0.1705, 0.9988], ["Ga", 0.507, 0.4998, 0.0009], ["Ga", 0.6716, 0.8353, 0.0047], ["Ga", 0.5006, 0.002, 1.0], ["Ga", 0.6752, 0.3343, 0.0011], ["Ga", 0.8405, 0.6667, 0.9993], ["Ga", 0.8354, 0.1647, 0.0019], ["N", 0.1743, 0.6668, 0.0146], ["N", 0.3351, 0.0038, 0.0135], ["N", 0.1685, 0.1668, 0.0134], ["N", 0.337, 0.4988, 0.0139], ["N", 0.5004, 0.8351, 0.0141], ["N", 0.5057, 0.3319, 0.0133], ["N", 0.675, 0.6671, 0.0148], ["N", 0.8377, 0.0022, 0.0159], ["N", 0.669, 0.1661, 0.0146], ["N", 0.8423, 0.5006, 0.0138], ["N", 0.0012, 0.8339, 0.0141], ["N", 0.0051, 0.3339, 0.0122], ["Ga", 0.1676, 0.6663, 0.0566], ["Ga", 0.3338, 0.0011, 0.0561], ["Ga", 0.1668, 0.1666, 0.0559], ["Ga", 0.3336, 0.4998, 0.0562], ["Ga", 0.499, 0.8335, 0.0566], ["Ga", 0.5004, 0.3327, 0.056], ["Ga", 0.6682, 0.666, 0.0567], ["Ga", 0.8348, 0.0008, 0.0573], ["Ga", 0.6667, 0.1664, 0.0566], ["Ga", 0.8349, 0.5005, 0.0562], ["Ga", 0.9993, 0.8334, 0.0562], ["Ga", 0.0013, 0.334, 0.0557], ["N", 0.0, 0.5, 0.0701], ["N", 0.1667, 0.8333, 0.0701], ["N", 0.0, 0.0, 0.0701], ["N", 0.1667, 0.3333, 0.0701], ["N", 0.3333, 0.6667, 0.0701], ["N", 0.3333, 0.1667, 0.0701], ["N", 0.5, 0.5, 0.0701], ["N", 0.6667, 0.8333, 0.0701], ["N", 0.5, 0.0, 0.0701], ["N", 0.6667, 0.3333, 0.0701], ["N", 0.8333, 0.6667, 0.0701], ["N", 0.8333, 0.1667, 0.0701], ["Ga", 0.0, 0.5, 0.1125], ["Ga", 0.1667, 0.8333, 0.1125], ["Ga", 0.0, 0.0, 0.1125], ["Ga", 0.1667, 0.3333, 0.1125], ["Ga", 0.3333, 0.6667, 0.1125], ["Ga", 0.3333, 0.1667, 0.1125], ["Ga", 0.5, 0.5, 0.1125], ["Ga", 0.6667, 0.8333, 0.1125], ["Ga", 0.5, 0.0, 0.1125], ["Ga", 0.6667, 0.3333, 0.1125], ["Ga", 0.8333, 0.6667, 0.1125], ["Ga", 0.8333, 0.1667, 0.1125], ["N", 0.1667, 0.6667, 0.1263], ["N", 0.3333, 1.0, 0.1263], ["N", 0.1667, 0.1667, 0.1263], ["N", 0.3333, 0.5, 0.1263], ["N", 0.5, 0.8333, 0.1263], ["N", 0.5, 0.3333, 0.1263], ["N", 0.6667, 0.6667, 0.1263], ["N", 0.8333, 1.0, 0.1263], ["N", 0.6667, 0.1667, 0.1263], ["N", 0.8333, 0.5, 0.1263], ["N", 0.0, 0.8333, 0.1263], ["N", 1.0, 0.3333, 0.1263], ["Ga", 0.1667, 0.6667, 0.1687], ["Ga", 0.3333, 1.0, 0.1687], ["Ga", 0.1667, 0.1667, 0.1687], ["Ga", 0.3333, 0.5, 0.1687], ["Ga", 0.5, 0.8333, 0.1687], ["Ga", 0.5, 0.3333, 0.1687], ["Ga", 0.6667, 0.6667, 0.1687], ["Ga", 0.8333, 1.0, 0.1687], ["Ga", 0.6667, 0.1667, 0.1687], ["Ga", 0.8333, 0.5, 0.1687], ["Ga", 0.0, 0.8333, 0.1687], ["Ga", 1.0, 0.3333, 0.1687], ["N", 0.0, 0.5, 0.1826], ["N", 0.1667, 0.8333, 0.1826], ["N", 0.0, 0.0, 0.1826], ["N", 0.1667, 0.3333, 0.1826], ["N", 0.3333, 0.6667, 0.1826], ["N", 0.3333, 0.1667, 0.1826], ["N", 0.5, 0.5, 0.1826], ["N", 0.6667, 0.8333, 0.1826], ["N", 0.5, 0.0, 0.1826], ["N", 0.6667, 0.3333, 0.1826], ["N", 0.8333, 0.6667, 0.1826], ["N", 0.8333, 0.1667, 0.1826], ["Ga", 0.0, 0.5, 0.2249], ["Ga", 0.1667, 0.8333, 0.2249], ["Ga", 0.0, 0.0, 0.2249], ["Ga", 0.1667, 0.3333, 0.2249], ["Ga", 0.3333, 0.6667, 0.2249], ["Ga", 0.3333, 0.1667, 0.2249], ["Ga", 0.5, 0.5, 0.2249], ["Ga", 0.6667, 0.8333, 0.2249], ["Ga", 0.5, 0.0, 0.2249], ["Ga", 0.6667, 0.3333, 0.2249], ["Ga", 0.8333, 0.6667, 0.2249], ["Ga", 0.8333, 0.1667, 0.2249], ["N", 0.1667, 0.6667, 0.2388], ["N", 0.3333, 1.0, 0.2388], ["N", 0.1667, 0.1667, 0.2388], ["N", 0.3333, 0.5, 0.2388], ["N", 0.5, 0.8333, 0.2388], ["N", 0.5, 0.3333, 0.2388], ["N", 0.6667, 0.6667, 0.2388], ["N", 0.8333, 1.0, 0.2388], ["N", 0.6667, 0.1667, 0.2388], ["N", 0.8333, 0.5, 0.2388], ["N", 0.0, 0.8333, 0.2388], ["N", 1.0, 0.3333, 0.2388], ["H", 0.3333, 1.0, 0.2609], ["H", 0.1667, 0.1667, 0.2609], ["H", 0.3333, 0.5, 0.2609], ["H", 0.5, 0.8333, 0.2609], ["H", 0.6667, 0.6667, 0.2609], ["H", 0.6667, 0.1667, 0.2609], ["H", 0.8333, 0.5, 0.2609], ["H", 0.0, 0.8333, 0.2609], ["H", 1.0, 0.3333, 0.2609], ["O", 0.6255, 0.4123, 0.9141], ["Al", 0.3096, 0.4882, 0.8791], ["La", 0.5101, 0.8131, 0.6837], ["O", 0.3189, 0.1843, 0.9588], ["O", 0.3439, 0.4905, 0.698], ["O", 0.1608, 0.8175, 0.9634], ["O", 0.9113, 0.5498, 0.9138], ["O", 0.1918, 0.3532, 0.9575], ["O", 0.321, 0.2053, 0.7153], ["O", 0.5093, 0.1523, 0.7538], ["O", 0.5307, 0.525, 0.9623], ["O", 0.8335, 0.2047, 0.6466], ["Al", 0.0387, 0.6529, 0.8181], ["O", 0.028, 0.8034, 0.7992], ["La", 0.5431, 0.4052, 0.6876], ["O", 0.6736, 0.1607, 0.9091], ["O", 0.4958, 0.5769, 0.8689], ["Al", 0.686, 0.0167, 0.8848], ["O", 0.7531, 0.6391, 0.8823], ["Al", 0.5123, 0.7495, 0.8582], ["Al", 0.6007, 0.339, 0.7601], ["O", 0.5229, 0.0286, 0.6499], ["O", 0.3707, 0.0507, 0.8092], ["Al", 0.2423, 0.5677, 0.7141], ["O", 0.6952, 0.8605, 0.8643], ["La", 0.9617, 0.4074, 0.8687], ["O", 0.3628, 0.65, 0.9583], ["Al", 0.9489, 0.7021, 0.8889], ["Al", 0.1678, 0.6429, 0.6617], ["Al", 0.2657, 0.274, 0.9346], ["O", 0.7676, 0.378, 0.7468], ["Al", 0.9498, 0.1282, 0.7357], ["Al", 0.7631, 0.8099, 0.8933], ["O", 0.0891, 0.2063, 0.7603], ["O", 0.604, 0.9855, 0.72], ["Al", 0.8631, 0.6846, 0.7849], ["La", 0.6808, 0.5057, 0.8361], ["O", 0.3072, 0.1192, 0.6471], ["O", 0.1651, 0.4672, 0.7442], ["O", 0.5035, 0.7389, 0.8189], ["O", 0.0313, 0.7926, 0.6907], ["Al", 0.2838, 0.4593, 0.662], ["O", 0.6528, 0.3285, 0.6477], ["O", 0.9982, 0.5793, 0.6462], ["O", 0.0039, 0.1768, 0.6994], ["O", 0.9525, 0.9627, 0.6484], ["O", 0.1234, 0.7801, 0.9089], ["O", 0.2293, 0.7389, 0.8129], ["Al", 0.6136, 0.2697, 0.8918], ["O", 0.2438, 0.7163, 0.6957], ["O", 0.8074, 0.1489, 0.8614], ["O", 0.8671, 0.5409, 0.7996], ["Al", 0.0413, 0.674, 0.9414], ["O", 0.5022, 0.905, 0.8744], ["O", 0.6538, 0.7993, 0.7592], ["Al", 0.0655, 0.0212, 0.8788], ["Al", 0.6624, 0.8079, 0.7984], ["O", 0.9469, 0.8649, 0.896], ["O", 0.5527, 0.3482, 0.7956], ["Al", 0.818, 0.9873, 0.9486], ["O", 0.6561, 0.829, 0.6451], ["O", 0.2189, 0.0447, 0.8618], ["O", 0.3073, 0.6239, 0.6457], ["Al", 0.7768, 0.7971, 0.7339], ["O", 0.4151, 0.707, 0.7287], ["Al", 0.2005, 0.5088, 0.9429], ["O", 0.4336, 0.1584, 0.8948], ["Al", 0.794, 0.8209, 0.6615], ["O", 0.5059, 0.0373, 0.9604], ["O", 0.043, 0.6395, 0.7362], ["O", 0.6666, 0.8389, 0.9647], ["O", 0.4834, 0.9035, 0.7781], ["O", 0.3812, 0.3921, 0.9062], ["O", 0.3136, 0.6341, 0.8573], ["Al", 0.6809, 0.2064, 0.6667], ["O", 0.8671, 0.6355, 0.96], ["O", 0.2244, 0.329, 0.8595], ["La", 0.2977, 0.9938, 0.9303], ["Al", 0.873, 0.0861, 0.8349], ["Al", 0.8633, 0.5512, 0.7305], ["Al", 0.4073, 0.223, 0.8154], ["Al", 0.3936, 0.9909, 0.7751], ["O", 0.7265, 0.7849, 0.6971], ["O", 0.928, 0.9584, 0.7394], ["O", 0.5647, 0.1913, 0.6997], ["O", 0.8022, 0.1319, 0.9618], ["O", 0.0384, 0.4889, 0.8253], ["O", 0.1399, 0.3034, 0.6477], ["La", 0.3012, 0.8947, 0.852], ["Al", 0.1635, 0.799, 0.7172], ["O", 0.8074, 0.6773, 0.6472], ["O", 0.9714, 0.0016, 0.961], ["O", 0.9849, 0.0319, 0.8481], ["O", 0.2703, 0.9366, 0.7454], ["O", 0.1776, 0.1444, 0.9067], ["La", 0.3161, 0.3808, 0.7521], ["Al", 0.7042, 0.1844, 0.7258], ["O", 0.0056, 0.6757, 0.8552], ["O", 0.4406, 0.4667, 0.647], ["O", 0.7773, 0.9705, 0.912], ["O", 0.1901, 0.4865, 0.9058], ["Al", 0.5707, 0.5303, 0.8995], ["Al", 0.1886, 0.3222, 0.8222], ["Al", 0.3481, 0.9915, 0.658], ["O", 0.7342, 0.6979, 0.8045], ["O", 0.2343, 0.8232, 0.6434], ["Al", 0.3262, 0.2261, 0.8773], ["O", 0.7154, 0.3324, 0.9606], ["O", 0.8194, 0.6722, 0.7481], ["O", 0.8322, 0.1776, 0.7489], ["Al", 0.9707, 0.2853, 0.6759], ["O", 0.4566, 0.3048, 0.8495], ["O", 0.7347, 0.3625, 0.8646], ["Al", 0.5372, 0.677, 0.9502], ["Al", 0.9126, 0.6415, 0.6706], ["La", 0.9877, 0.3853, 0.7765], ["O", 0.2989, 0.9694, 0.694], ["La", 0.0392, 0.0197, 0.7932], ["Al", 0.5347, 0.8545, 0.7479], ["O", 0.5463, 0.4301, 0.738], ["O", 0.0675, 0.5359, 0.9586], ["O", 0.1098, 0.4685, 0.6812], ["O", 0.2655, 0.4774, 0.8015], ["O", 0.7974, 0.9765, 0.8052], ["Al", 0.7653, 0.4833, 0.9383], ["Al", 0.3113, 0.6372, 0.8179], ["Al", 0.3968, 0.0967, 0.721], ["La", 0.1236, 0.0609, 0.6856], ["O", 0.7947, 0.5271, 0.6956], ["Al", 0.6715, 0.1618, 0.9471], ["O", 0.8135, 0.2611, 0.6946], ["O", 0.6116, 0.6914, 0.9166], ["O", 0.007, 0.2356, 0.8158], ["O", 0.2575, 0.2273, 0.8042]]}, "structure_after_r2scan": {"lattice_angstrom": [[9.567, 5.524, 0.0], [-9.567, 5.524, 0.0], [0.0, 0.0, 46.186]], "sites_fractional": [["Ga", 0.9913, 0.5043, 0.6073], ["Ga", 0.1701, 0.8296, 0.6063], ["Ga", 0.992, 0.9945, 0.6091], ["Ga", 0.1567, 0.3256, 0.6073], ["Ga", 0.3275, 0.6596, 0.6053], ["Ga", 0.3264, 0.1628, 0.6081], ["Ga", 0.4884, 0.4932, 0.6084], ["Ga", 0.661, 0.8319, 0.6055], ["Ga", 0.5036, 0.0028, 0.6071], ["Ga", 0.6591, 0.3311, 0.6082], ["Ga", 0.826, 0.6651, 0.6068], ["Ga", 0.8319, 0.1695, 0.6078], ["N", 0.1618, 0.6612, 0.5923], ["N", 0.3348, 0.0002, 0.5933], ["N", 0.1585, 0.1596, 0.5942], ["N", 0.3248, 0.4927, 0.5925], ["N", 0.4933, 0.8314, 0.5936], ["N", 0.4926, 0.3294, 0.594], ["N", 0.658, 0.6616, 0.5934], ["N", 0.8303, 0.0011, 0.5936], ["N", 0.6655, 0.1678, 0.5932], ["N", 0.8248, 0.4986, 0.5936], ["N", 0.9997, 0.8306, 0.5947], ["N", 0.9963, 0.3381, 0.594], ["Ga", 0.1658, 0.6656, 0.5507], ["Ga", 0.3342, 0.0007, 0.5513], ["Ga", 0.1657, 0.1655, 0.5518], ["Ga", 0.3325, 0.4985, 0.551], ["Ga", 0.499, 0.8336, 0.5511], ["Ga", 0.499, 0.3328, 0.5518], ["Ga", 0.665, 0.6651, 0.5513], ["Ga", 0.8338, 0.0011, 0.5515], ["Ga", 0.6668, 0.1671, 0.5513], ["Ga", 0.8321, 0.4995, 0.5513], ["Ga", 0.0003, 0.8335, 0.5518], ["Ga", 0.9999, 0.3345, 0.5516], ["N", 0.0, 0.5, 0.5374], ["N", 0.1667, 0.8333, 0.5374], ["N", 0.0, 0.0, 0.5374], ["N", 0.1667, 0.3333, 0.5374], ["N", 0.3333, 0.6667, 0.5374], ["N", 0.3333, 0.1667, 0.5374], ["N", 0.5, 0.5, 0.5374], ["N", 0.6667, 0.8333, 0.5374], ["N", 0.5, 0.0, 0.5374], ["N", 0.6667, 0.3333, 0.5374], ["N", 0.8333, 0.6667, 0.5374], ["N", 0.8333, 0.1667, 0.5374], ["Ga", 0.0, 0.5, 0.495], ["Ga", 0.1667, 0.8333, 0.495], ["Ga", 0.0, 0.0, 0.495], ["Ga", 0.1667, 0.3333, 0.495], ["Ga", 0.3333, 0.6667, 0.495], ["Ga", 0.3333, 0.1667, 0.495], ["Ga", 0.5, 0.5, 0.495], ["Ga", 0.6667, 0.8333, 0.495], ["Ga", 0.5, 0.0, 0.495], ["Ga", 0.6667, 0.3333, 0.495], ["Ga", 0.8333, 0.6667, 0.495], ["Ga", 0.8333, 0.1667, 0.495], ["N", 0.1667, 0.6667, 0.4812], ["N", 0.3333, 1.0, 0.4812], ["N", 0.1667, 0.1667, 0.4812], ["N", 0.3333, 0.5, 0.4812], ["N", 0.5, 0.8333, 0.4812], ["N", 0.5, 0.3333, 0.4812], ["N", 0.6667, 0.6667, 0.4812], ["N", 0.8333, 1.0, 0.4812], ["N", 0.6667, 0.1667, 0.4812], ["N", 0.8333, 0.5, 0.4812], ["N", 0.0, 0.8333, 0.4812], ["N", 1.0, 0.3333, 0.4812], ["Ga", 0.1667, 0.6667, 0.4388], ["Ga", 0.3333, 1.0, 0.4388], ["Ga", 0.1667, 0.1667, 0.4388], ["Ga", 0.3333, 0.5, 0.4388], ["Ga", 0.5, 0.8333, 0.4388], ["Ga", 0.5, 0.3333, 0.4388], ["Ga", 0.6667, 0.6667, 0.4388], ["Ga", 0.8333, 1.0, 0.4388], ["Ga", 0.6667, 0.1667, 0.4388], ["Ga", 0.8333, 0.5, 0.4388], ["Ga", 0.0, 0.8333, 0.4388], ["Ga", 1.0, 0.3333, 0.4388], ["N", 0.0, 0.5, 0.4249], ["N", 0.1667, 0.8333, 0.4249], ["N", 0.0, 0.0, 0.4249], ["N", 0.1667, 0.3333, 0.4249], ["N", 0.3333, 0.6667, 0.4249], ["N", 0.3333, 0.1667, 0.4249], ["N", 0.5, 0.5, 0.4249], ["N", 0.6667, 0.8333, 0.4249], ["N", 0.5, 0.0, 0.4249], ["N", 0.6667, 0.3333, 0.4249], ["N", 0.8333, 0.6667, 0.4249], ["N", 0.8333, 0.1667, 0.4249], ["Ga", 0.0, 0.5, 0.3826], ["Ga", 0.1667, 0.8333, 0.3826], ["Ga", 0.0, 0.0, 0.3826], ["Ga", 0.1667, 0.3333, 0.3826], ["Ga", 0.3333, 0.6667, 0.3826], ["Ga", 0.3333, 0.1667, 0.3826], ["Ga", 0.5, 0.5, 0.3826], ["Ga", 0.6667, 0.8333, 0.3826], ["Ga", 0.5, 0.0, 0.3826], ["Ga", 0.6667, 0.3333, 0.3826], ["Ga", 0.8333, 0.6667, 0.3826], ["Ga", 0.8333, 0.1667, 0.3826], ["N", 0.1667, 0.6667, 0.3687], ["N", 0.3333, 1.0, 0.3687], ["N", 0.1667, 0.1667, 0.3687], ["N", 0.3333, 0.5, 0.3687], ["N", 0.5, 0.8333, 0.3687], ["N", 0.5, 0.3333, 0.3687], ["N", 0.6667, 0.6667, 0.3687], ["N", 0.8333, 1.0, 0.3687], ["N", 0.6667, 0.1667, 0.3687], ["N", 0.8333, 0.5, 0.3687], ["N", 0.0, 0.8333, 0.3687], ["N", 1.0, 0.3333, 0.3687], ["H", 0.3333, 1.0, 0.3466], ["H", 0.1667, 0.1667, 0.3466], ["H", 0.3333, 0.5, 0.3466], ["H", 0.5, 0.8333, 0.3466], ["H", 0.6667, 0.6667, 0.3466], ["H", 0.6667, 0.1667, 0.3466], ["H", 0.8333, 0.5, 0.3466], ["H", 0.0, 0.8333, 0.3466], ["H", 1.0, 0.3333, 0.3466], ["Ga", 0.0115, 0.5056, 0.9988], ["Ga", 0.1694, 0.8343, 0.002], ["Ga", 0.0018, 0.0011, 0.9993], ["Ga", 0.1734, 0.3341, 0.9988], ["Ga", 0.3404, 0.6685, 0.9998], ["Ga", 0.3363, 0.1723, 0.9985], ["Ga", 0.5074, 0.5019, 0.0008], ["Ga", 0.6727, 0.8371, 0.0045], ["Ga", 0.5017, 0.0038, 0.9997], ["Ga", 0.6762, 0.3363, 0.0007], ["Ga", 0.8413, 0.6683, 0.9991], ["Ga", 0.8361, 0.1664, 0.0016], ["N", 0.175, 0.6683, 0.0144], ["N", 0.3361, 0.0055, 0.0135], ["N", 0.1694, 0.1687, 0.0134], ["N", 0.3375, 0.5006, 0.014], ["N", 0.5013, 0.8366, 0.0141], ["N", 0.5069, 0.334, 0.0132], ["N", 0.6761, 0.6691, 0.0148], ["N", 0.8383, 0.0041, 0.0159], ["N", 0.6701, 0.1681, 0.0146], ["N", 0.8433, 0.5023, 0.0137], ["N", 0.0021, 0.8353, 0.0141], ["N", 0.0058, 0.3357, 0.0121], ["Ga", 0.1678, 0.6665, 0.0563], ["Ga", 0.3339, 0.0014, 0.0558], ["Ga", 0.1669, 0.1669, 0.0557], ["Ga", 0.3335, 0.4999, 0.056], ["Ga", 0.499, 0.8337, 0.0564], ["Ga", 0.5006, 0.3329, 0.0558], ["Ga", 0.6685, 0.6663, 0.0566], ["Ga", 0.8348, 0.001, 0.0572], ["Ga", 0.6668, 0.1667, 0.0565], ["Ga", 0.835, 0.5007, 0.056], ["Ga", 0.9993, 0.8335, 0.0561], ["Ga", 0.0014, 0.3342, 0.0555], ["N", 0.0, 0.5, 0.0701], ["N", 0.1667, 0.8333, 0.0701], ["N", 0.0, 0.0, 0.0701], ["N", 0.1667, 0.3333, 0.0701], ["N", 0.3333, 0.6667, 0.0701], ["N", 0.3333, 0.1667, 0.0701], ["N", 0.5, 0.5, 0.0701], ["N", 0.6667, 0.8333, 0.0701], ["N", 0.5, 0.0, 0.0701], ["N", 0.6667, 0.3333, 0.0701], ["N", 0.8333, 0.6667, 0.0701], ["N", 0.8333, 0.1667, 0.0701], ["Ga", 0.0, 0.5, 0.1125], ["Ga", 0.1667, 0.8333, 0.1125], ["Ga", 0.0, 0.0, 0.1125], ["Ga", 0.1667, 0.3333, 0.1125], ["Ga", 0.3333, 0.6667, 0.1125], ["Ga", 0.3333, 0.1667, 0.1125], ["Ga", 0.5, 0.5, 0.1125], ["Ga", 0.6667, 0.8333, 0.1125], ["Ga", 0.5, 0.0, 0.1125], ["Ga", 0.6667, 0.3333, 0.1125], ["Ga", 0.8333, 0.6667, 0.1125], ["Ga", 0.8333, 0.1667, 0.1125], ["N", 0.1667, 0.6667, 0.1263], ["N", 0.3333, 1.0, 0.1263], ["N", 0.1667, 0.1667, 0.1263], ["N", 0.3333, 0.5, 0.1263], ["N", 0.5, 0.8333, 0.1263], ["N", 0.5, 0.3333, 0.1263], ["N", 0.6667, 0.6667, 0.1263], ["N", 0.8333, 1.0, 0.1263], ["N", 0.6667, 0.1667, 0.1263], ["N", 0.8333, 0.5, 0.1263], ["N", 0.0, 0.8333, 0.1263], ["N", 1.0, 0.3333, 0.1263], ["Ga", 0.1667, 0.6667, 0.1687], ["Ga", 0.3333, 1.0, 0.1687], ["Ga", 0.1667, 0.1667, 0.1687], ["Ga", 0.3333, 0.5, 0.1687], ["Ga", 0.5, 0.8333, 0.1687], ["Ga", 0.5, 0.3333, 0.1687], ["Ga", 0.6667, 0.6667, 0.1687], ["Ga", 0.8333, 1.0, 0.1687], ["Ga", 0.6667, 0.1667, 0.1687], ["Ga", 0.8333, 0.5, 0.1687], ["Ga", 0.0, 0.8333, 0.1687], ["Ga", 1.0, 0.3333, 0.1687], ["N", 0.0, 0.5, 0.1826], ["N", 0.1667, 0.8333, 0.1826], ["N", 0.0, 0.0, 0.1826], ["N", 0.1667, 0.3333, 0.1826], ["N", 0.3333, 0.6667, 0.1826], ["N", 0.3333, 0.1667, 0.1826], ["N", 0.5, 0.5, 0.1826], ["N", 0.6667, 0.8333, 0.1826], ["N", 0.5, 0.0, 0.1826], ["N", 0.6667, 0.3333, 0.1826], ["N", 0.8333, 0.6667, 0.1826], ["N", 0.8333, 0.1667, 0.1826], ["Ga", 0.0, 0.5, 0.2249], ["Ga", 0.1667, 0.8333, 0.2249], ["Ga", 0.0, 0.0, 0.2249], ["Ga", 0.1667, 0.3333, 0.2249], ["Ga", 0.3333, 0.6667, 0.2249], ["Ga", 0.3333, 0.1667, 0.2249], ["Ga", 0.5, 0.5, 0.2249], ["Ga", 0.6667, 0.8333, 0.2249], ["Ga", 0.5, 0.0, 0.2249], ["Ga", 0.6667, 0.3333, 0.2249], ["Ga", 0.8333, 0.6667, 0.2249], ["Ga", 0.8333, 0.1667, 0.2249], ["N", 0.1667, 0.6667, 0.2388], ["N", 0.3333, 1.0, 0.2388], ["N", 0.1667, 0.1667, 0.2388], ["N", 0.3333, 0.5, 0.2388], ["N", 0.5, 0.8333, 0.2388], ["N", 0.5, 0.3333, 0.2388], ["N", 0.6667, 0.6667, 0.2388], ["N", 0.8333, 1.0, 0.2388], ["N", 0.6667, 0.1667, 0.2388], ["N", 0.8333, 0.5, 0.2388], ["N", 0.0, 0.8333, 0.2388], ["N", 1.0, 0.3333, 0.2388], ["H", 0.3333, 1.0, 0.2609], ["H", 0.1667, 0.1667, 0.2609], ["H", 0.3333, 0.5, 0.2609], ["H", 0.5, 0.8333, 0.2609], ["H", 0.6667, 0.6667, 0.2609], ["H", 0.6667, 0.1667, 0.2609], ["H", 0.8333, 0.5, 0.2609], ["H", 0.0, 0.8333, 0.2609], ["H", 1.0, 0.3333, 0.2609], ["O", 0.6287, 0.4171, 0.9137], ["Al", 0.3124, 0.4923, 0.879], ["La", 0.5124, 0.8174, 0.6838], ["O", 0.3205, 0.1869, 0.9588], ["O", 0.3474, 0.4915, 0.6978], ["O", 0.1615, 0.8199, 0.9632], ["O", 0.9132, 0.5539, 0.9136], ["O", 0.1937, 0.3564, 0.9576], ["O", 0.3206, 0.2024, 0.715], ["O", 0.5022, 0.1495, 0.7544], ["O", 0.5315, 0.5286, 0.9624], ["O", 0.8324, 0.2031, 0.6466], ["Al", 0.0378, 0.6546, 0.8175], ["O", 0.0274, 0.8037, 0.7984], ["La", 0.538, 0.4023, 0.6882], ["O", 0.6744, 0.1639, 0.9089], ["O", 0.4978, 0.581, 0.8689], ["Al", 0.6854, 0.0173, 0.8844], ["O", 0.7556, 0.6427, 0.8817], ["Al", 0.5137, 0.7525, 0.8579], ["Al", 0.5988, 0.3353, 0.7604], ["O", 0.5218, 0.0292, 0.6494], ["O", 0.3654, 0.0478, 0.8094], ["Al", 0.2486, 0.5693, 0.7145], ["O", 0.6965, 0.8638, 0.864], ["La", 0.9617, 0.4058, 0.8679], ["O", 0.3645, 0.6534, 0.9583], ["Al", 0.9502, 0.7048, 0.8884], ["Al", 0.1681, 0.6423, 0.6622], ["Al", 0.2694, 0.2783, 0.9346], ["O", 0.7652, 0.3743, 0.7468], ["Al", 0.9519, 0.1286, 0.7357], ["Al", 0.7651, 0.8131, 0.8929], ["O", 0.0895, 0.206, 0.7605], ["O", 0.6063, 0.9892, 0.7198], ["Al", 0.8618, 0.6855, 0.7845], ["La", 0.6794, 0.5065, 0.8355], ["O", 0.3032, 0.1159, 0.6471], ["O", 0.1708, 0.4695, 0.7445], ["O", 0.5056, 0.7423, 0.8185], ["O", 0.0319, 0.7888, 0.6907], ["Al", 0.2818, 0.4587, 0.6623], ["O", 0.6524, 0.3283, 0.6475], ["O", 0.9983, 0.577, 0.6464], ["O", 0.0051, 0.1771, 0.6993], ["O", 0.9529, 0.9625, 0.6485], ["O", 0.1263, 0.7834, 0.9086], ["O", 0.2288, 0.7397, 0.8122], ["Al", 0.615, 0.2732, 0.8915], ["O", 0.2438, 0.7143, 0.6962], ["O", 0.8063, 0.1501, 0.8613], ["O", 0.8648, 0.5418, 0.7993], ["Al", 0.0433, 0.6772, 0.9409], ["O", 0.5014, 0.905, 0.8748], ["O", 0.659, 0.8063, 0.759], ["Al", 0.0671, 0.0238, 0.8794], ["Al", 0.665, 0.8125, 0.7983], ["O", 0.9481, 0.8673, 0.8965], ["O", 0.5512, 0.3461, 0.7957], ["Al", 0.8191, 0.9895, 0.9483], ["O", 0.656, 0.827, 0.6448], ["O", 0.2206, 0.0453, 0.8631], ["O", 0.3065, 0.6236, 0.6455], ["Al", 0.7791, 0.7997, 0.7338], ["O", 0.4206, 0.7108, 0.7284], ["Al", 0.2024, 0.5118, 0.9427], ["O", 0.4355, 0.1648, 0.8956], ["Al", 0.7941, 0.8203, 0.6614], ["O", 0.5082, 0.0391, 0.9603], ["O", 0.0393, 0.6346, 0.7365], ["O", 0.6682, 0.8418, 0.9646], ["O", 0.4825, 0.9038, 0.7779], ["O", 0.3842, 0.3969, 0.9064], ["O", 0.3148, 0.6363, 0.8567], ["Al", 0.6821, 0.2085, 0.667], ["O", 0.8681, 0.6375, 0.96], ["O", 0.229, 0.3322, 0.8597], ["La", 0.3007, 0.9962, 0.9296], ["Al", 0.875, 0.0883, 0.8352], ["Al", 0.8599, 0.5489, 0.7307], ["Al", 0.4069, 0.2212, 0.8157], ["Al", 0.3881, 0.9865, 0.7755], ["O", 0.7286, 0.7877, 0.697], ["O", 0.933, 0.9597, 0.7382], ["O", 0.5666, 0.1915, 0.6999], ["O", 0.8034, 0.1344, 0.9615], ["O", 0.0361, 0.4905, 0.8248], ["O", 0.1371, 0.3044, 0.6473], ["La", 0.296, 0.8886, 0.8525], ["Al", 0.1616, 0.794, 0.7178], ["O", 0.8086, 0.6771, 0.6472], ["O", 0.9714, 0.0031, 0.9611], ["O", 0.9868, 0.0352, 0.8488], ["O", 0.2669, 0.9318, 0.7454], ["O", 0.1782, 0.1501, 0.907], ["La", 0.3176, 0.3798, 0.7534], ["Al", 0.7094, 0.1878, 0.7255], ["O", 0.0113, 0.6832, 0.8548], ["O", 0.437, 0.4634, 0.6467], ["O", 0.7782, 0.9738, 0.9118], ["O", 0.1943, 0.4923, 0.9057], ["Al", 0.5735, 0.5344, 0.8991], ["Al", 0.1908, 0.3246, 0.8226], ["Al", 0.3468, 0.9907, 0.6583], ["O", 0.7345, 0.701, 0.804], ["O", 0.2343, 0.8222, 0.6436], ["Al", 0.3269, 0.2296, 0.8774], ["O", 0.7165, 0.3348, 0.9604], ["O", 0.818, 0.6721, 0.7477], ["O", 0.8347, 0.1781, 0.7486], ["Al", 0.9727, 0.2854, 0.6757], ["O", 0.4577, 0.3042, 0.8497], ["O", 0.736, 0.365, 0.8643], ["Al", 0.539, 0.6802, 0.9498], ["Al", 0.9112, 0.6384, 0.6708], ["La", 0.9893, 0.386, 0.7764], ["O", 0.3014, 0.967, 0.6942], ["La", 0.0405, 0.0205, 0.7939], ["Al", 0.5381, 0.8588, 0.7479], ["O", 0.5463, 0.4282, 0.7383], ["O", 0.0689, 0.538, 0.9586], ["O", 0.1132, 0.4679, 0.6812], ["O", 0.2672, 0.4792, 0.8018], ["O", 0.8006, 0.9801, 0.8054], ["Al", 0.7676, 0.4863, 0.9379], ["Al", 0.3136, 0.6406, 0.8173], ["Al", 0.3971, 0.0943, 0.7212], ["La", 0.1205, 0.0544, 0.6874], ["O", 0.7923, 0.5249, 0.6957], ["Al", 0.6727, 0.1643, 0.9467], ["O", 0.817, 0.2648, 0.6943], ["O", 0.6152, 0.695, 0.9166], ["O", 0.0094, 0.2393, 0.8167], ["O", 0.2591, 0.2293, 0.8046]]}, "definitions": "The barrier for holes is the channel's valence edge less the insulator's, and that for electrons is the insulator's conduction edge less the channel's. By our own rule, the glass's valence edge passes over one filled level for every 20 anions, which in oxides usually puts it 0.2 to 0.7 eV under the highest, and with nitrogen can put it further. Its conduction edge passes over up to as many empty levels that are spread over fewer than ten atoms.", "run_times": ["r²SCAN and HSE06 on the channel's crystal (4 atoms): 11 s on 16 vCPUs (Intel Xeon).", "melt, quench and vibrations of the glass with PET-MAD, 6 runs (115 atoms): 1,783 to 2,730 s each on 4 vCPUs (AMD EPYC).", "r²SCAN relaxation of the glass in the DFT code, 6 runs (115 atoms): 101 to 402 s each on 16 vCPUs (AMD EPYC, Intel Xeon).", "levels of the glass in the DFT code, once with HSE06 and twice with dielectric-dependent PBE0, 6 runs (115 atoms): 206 to 384 s each on 16 vCPUs (AMD EPYC, Intel Xeon).", "melt and quench of the insulator on the channel with PET-MAD, 10 runs (302 atoms): 1,534 to 2,166 s each on 16 vCPUs (AMD EPYC, Intel Xeon).", "r²SCAN relaxation of the stack in the DFT code, 10 runs (392 atoms): 335 to 728 s each on 16 vCPUs (AMD EPYC, Intel Xeon)."]}